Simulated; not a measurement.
{"material": "amorphous SiO₂/largely crystalline HfO₂ with an oxide layer of 75% Ti and 25% Sr", "family": "dipole layers between amorphous silica and largely crystalline hafnia", "design": {"dopant": "Ti", "codopant": "Sr", "share": 25}, "added_cations_1e14_per_cm2": {"Sr": 1.81, "Ti": 5.44}, "method": "Learned potentials made this structure. NEP89 quenched the two films, and PET-MAD relaxed them, and then, with every mass set to 25 u, melted the middle of the stack at 5000 K, held it at 3200 K for 4.5 ps, cooled it to 1400 K in 9 ps and then to 100 K, and relaxed it. r²SCAN at 500 eV (PAW, Γ point, dipole correction) then relaxed it for up to 12 steps, towards 0.12 eV/Å. Atoms tagged 0 stayed where the potentials put them, and those tagged 2 moved as one body. The undoped stacks' and crystalline oxides' values were calculated beforehand in the DFT code, with the same PAW files. A threshold shift is the vacuum step of a blank, which is the same stack with a layer of HfO₂, less this stack's.", "check_against_measurements": "This method missed its check: for six elements, differences between mean shifts were 0.32 V off, where 0.25 was allowed and predicting no change gives 0.44. That supports a large change's direction, and not its size. The other quantities are unchecked. Measured with Sr alone, in other stacks: the most negative of five caps of unknown dose (Kirsch et al., Applied Physics Letters, 2008), whose shifts were 0.25 to 0.6 V in size (Sivasubramani et al., VLSI Symposium 2007). Measured with Ti alone, in other stacks: about +0.25 V for 1 nm of its oxide (Maeng et al., Applied Physics Letters 96, 082905, 2010).", "limits": "There is no silicon channel, gate metal or fixed charge, and the layer was put at the interface by hand. The potentials have no explicit long-range electrostatics. PET-MAD's energies favour large dipoles more than r²SCAN's do, so it probably exaggerates differences between layers. The slab's free faces can set its gap. The melt's height is fixed by an assumed volume for each oxide, which the added thickness mostly repeats.", "note": "This is one small glass. Its step scatters from glass to glass by 0.6 to 1.2 V, depending on the layer, so only the mean of many is a prediction. A state's shares are as the DFT code divides it among the atoms, and another division would give other shares.", "zero_of_the_shifts": "The blank only adds HfO₂ to HfO₂, which should shift nothing, yet its vacuum step lies 0.26 ± 0.05 V from that of the stack with no layer, for an unknown cause. So the zero of these shifts is unsure by about that much, and those from the blank were mostly more negative than the measured ones.", "threshold_shift_of_all_cells_V": {"mean": -0.443, "standard_error": 0.079, "cells": 128, "mean_from_the_stack_with_no_layer": -0.178}, "r2SCAN": {"vacuum_step_hafnia_less_silica_eV": -1.057, "slab_gap_eV": 3.231, "highest_filled_state_shares": {"O": 0.95, "Si": 0.0, "Hf": 0.03, "Sr": 0.01, "Ti": 0.01}, "lowest_empty_state_shares": {"O": 0.2, "Si": 0.0, "Hf": 0.03, "Sr": 0.0, "Ti": 0.78}, "threshold_shift_V": 0.26, "largest_force_left_eV_per_angstrom": 0.117, "dopants": {"Sr": {"effective_coordination_number": 4.8, "oxygen_bond_angstrom": 2.496, "share_of_its_oxygens_on_Si": 0.33, "share_of_its_oxygens_on_Hf": 0.78}, "Ti": {"effective_coordination_number": 4.55, "oxygen_bond_angstrom": 1.887, "share_of_its_oxygens_on_Si": 0.09, "share_of_its_oxygens_on_Hf": 0.73}}, "Si_O_Si_bridges": 47, "oxygens_on_one_Si": 3, "O_O_bonds": 0}, "structure_from_the_learned_potentials": {"cell_angstrom": [10.5, 10.5, 29.0], "elements": "O Si O O Si O O O Si O O O Si Si O O Si O O Si Si Si O O O O O O O Si Si O O Si O Si Si O Si O O O O O O O Si O O Si O Si O Si O Si O O O Si O O O Si O O Si Si O O O O O O Hf O O Hf O Hf O Hf O O Hf O O O O O O Hf O O Hf Hf O O Hf O Hf O O O O O O Hf Hf Hf O Hf O Hf Hf O Hf O O O O Hf O O O Hf Hf O O Hf O O O Hf O O Hf O O O Hf O O O O O Sr O O O Ti O O O O O Ti Ti O O Ti Sr O Ti O Ti", "tags": "1110100111100111100000000110110111001101000010001111101001101001000010112221222212112121221121211111221121111122211211221122122112221211122212211111111111111111111111", "positions_angstrom": [[0.45, 8.481, 12.635], [9.727, 9.605, 12.365], [5.988, 6.209, 9.157], [5.727, 4.44, 7.45], [4.19, 7.866, 11.806], [9.86, 3.636, 6.05], [4.069, 10.345, 7.788], [7.503, 7.621, 10.647], [0.911, 1.628, 11.91], [6.948, 3.985, 9.887], [5.696, 8.461, 12.464], [3.89, 1.062, 5.446], [5.192, 7.603, 6.234], [5.582, 2.271, 11.179], [0.926, 4.717, 10.092], [3.224, 5.737, 9.243], [1.629, 6.009, 9.375], [2.062, 2.992, 5.799], [9.553, 6.292, 6.208], [6.739, 4.906, 8.607], [4.602, 10.347, 6.243], [10.162, 10.208, 6.676], [0.714, 2.523, 7.986], [4.682, 3.587, 5.362], [3.867, 2.398, 7.704], [8.659, 9.569, 13.584], [2.381, 1.178, 12.376], [0.279, 1.008, 5.878], [8.918, 2.239, 9.443], [8.405, 8.558, 9.612], [3.622, 2.554, 6.085], [1.294, 7.273, 10.365], [4.956, 0.946, 11.962], [6.609, 7.151, 11.967], [6.201, 0.14, 6.411], [4.479, 6.776, 9.078], [1.27, 7.211, 11.991], [0.73, 1.485, 10.319], [4.22, 1.172, 8.73], [3.245, 0.697, 9.954], [7.399, 4.626, 5.474], [4.439, 8.884, 5.536], [8.222, 4.952, 7.921], [5.248, 6.187, 5.439], [5.464, 1.798, 9.59], [1.017, 6.368, 7.915], [5.783, 4.693, 5.857], [9.318, 7.638, 8.544], [0.469, 5.836, 12.41], [0.201, 4.488, 11.542], [3.413, 9.36, 12.028], [3.481, 0.361, 11.516], [10.344, 0.607, 12.545], [8.778, 4.847, 6.374], [5.142, 6.128, 14.39], [7.301, 9.563, 6.913], [8.658, 9.953, 6.135], [0.757, 3.185, 12.337], [2.831, 7.058, 12.488], [10.303, 7.266, 7.299], [7.194, 2.226, 11.55], [10.142, 0.188, 8.23], [4.367, 7.405, 7.604], [8.134, 3.118, 10.557], [7.586, 9.566, 8.516], [0.325, 8.695, 6.645], [10.347, 1.604, 8.997], [0.586, 2.57, 6.37], [9.131, 4.144, 11.304], [6.732, 8.081, 6.511], [9.234, 9.407, 10.784], [4.252, 7.955, 10.155], [8.826, 9.392, 21.624], [5.327, 6.669, 21.823], [1.828, 8.143, 23.209], [0.104, 7.96, 20.064], [3.569, 1.747, 23.633], [0.074, 0.306, 22.103], [5.32, 4.139, 21.626], [0.074, 5.555, 22.11], [3.581, 2.739, 19.851], [5.329, 8.142, 23.213], [5.482, 7.78, 17.878], [0.02, 5.25, 20.002], [7.075, 0.305, 22.11], [3.492, 8.041, 19.437], [7.073, 1.744, 23.638], [1.951, 0.365, 17.937], [0.077, 9.438, 23.576], [1.825, 6.668, 21.821], [3.653, 5.259, 20.016], [8.963, 3.755, 19.487], [1.824, 1.419, 21.817], [8.951, 5.011, 17.882], [8.821, 2.891, 23.214], [1.773, 9.321, 19.456], [3.564, 0.029, 19.968], [1.85, 5.761, 18.398], [5.187, 7.615, 15.804], [2.635, 3.213, 17.525], [1.821, 2.89, 23.21], [7.08, 9.438, 23.586], [8.554, 4.285, 15.051], [7.266, 0.953, 15.934], [3.576, 6.999, 23.633], [3.126, 4.009, 14.477], [7.179, 5.235, 19.919], [7.01, 1.29, 18.052], [10.473, 1.033, 17.68], [5.387, 3.892, 19.519], [0.073, 1.744, 23.634], [3.575, 5.555, 22.108], [8.826, 6.669, 21.822], [3.684, 1.423, 18.376], [1.9, 4.058, 19.491], [8.824, 1.422, 21.82], [8.438, 9.928, 15.633], [8.974, 7.553, 18.129], [3.579, 9.441, 23.584], [0.078, 6.996, 23.637], [8.631, 10.323, 17.861], [8.777, 9.111, 19.536], [5.332, 9.389, 21.628], [5.325, 1.418, 21.824], [7.192, 2.719, 19.601], [8.828, 8.142, 23.21], [7.074, 5.554, 22.111], [0.004, 0.019, 19.732], [4.721, 3.504, 11.772], [3.574, 0.305, 22.107], [7.064, 4.187, 23.587], [1.831, 9.39, 21.623], [10.413, 10.29, 16.07], [5.321, 2.893, 23.212], [7.056, 7.986, 19.741], [0.304, 2.778, 19.19], [5.333, 9.153, 19.467], [8.815, 4.141, 21.629], [7.078, 6.995, 23.638], [1.821, 4.14, 21.627], [7.147, 6.47, 18.264], [0.066, 4.187, 23.583], [3.57, 4.19, 23.584], [7.07, 0.032, 19.896], [8.835, 2.455, 17.645], [6.034, 3.873, 14.046], [1.835, 8.673, 15.585], [5.175, 6.293, 11.786], [5.28, 5.348, 18.162], [5.352, 2.549, 17.91], [1.923, 3.755, 15.907], [0.639, 5.003, 16.071], [6.963, 6.175, 16.218], [1.175, 8.179, 17.876], [3.404, 6.835, 16.605], [4.116, 9.113, 15.172], [9.593, 3.934, 16.402], [0.168, 6.807, 18.664], [0.474, 2.517, 16.134], [5.253, 0.06, 18.012], [4.548, 4.594, 13.376], [5.706, 10.464, 14.083], [6.891, 8.736, 15.566], [3.701, 6.493, 18.342], [7.518, 6.409, 13.084], [7.037, 5.362, 14.579]]}, "structure_after_r2SCAN": {"cell_angstrom": [10.5, 10.5, 29.0], "elements": "O Si O O Si O O O Si O O O Si Si O O Si O O Si Si Si O O O O O O O Si Si O O Si O Si Si O Si O O O O O O O Si O O Si O Si O Si O Si O O O Si O O O Si O O Si Si O O O O O O Hf O O Hf O Hf O Hf O O Hf O O O O O O Hf O O Hf Hf O O Hf O Hf O O O O O O Hf Hf Hf O Hf O Hf Hf O Hf O O O O Hf O O O Hf Hf O O Hf O O O Hf O O Hf O O O Hf O O O O O Sr O O O Ti O O O O O Ti Ti O O Ti Sr O Ti O Ti", "tags": "1110100111100111100000000110110111001101000010001111101001101001000010112221222212112121221121211111221121111122211211221122122112221211122212211111111111111111111111", "positions_angstrom": [[0.564, 8.499, 12.53], [9.842, 9.588, 12.191], [6.0, 6.22, 9.134], [5.727, 4.44, 7.45], [4.254, 7.866, 11.78], [9.86, 3.636, 6.05], [4.069, 10.345, 7.788], [7.513, 7.686, 10.545], [0.96, 1.634, 11.898], [6.98, 3.983, 9.883], [5.785, 8.374, 12.414], [3.89, 1.062, 5.446], [5.192, 7.603, 6.234], [5.657, 2.213, 11.054], [0.954, 4.696, 10.069], [3.25, 5.709, 9.223], [1.657, 5.98, 9.346], [2.062, 2.992, 5.799], [9.553, 6.292, 6.208], [6.739, 4.906, 8.607], [4.602, 10.347, 6.243], [10.162, 10.208, 6.676], [0.714, 2.523, 7.986], [4.682, 3.587, 5.362], [3.867, 2.398, 7.704], [8.676, 9.456, 13.279], [2.418, 1.163, 12.384], [0.279, 1.008, 5.878], [8.921, 2.244, 9.393], [8.438, 8.587, 9.553], [3.622, 2.554, 6.085], [1.374, 7.253, 10.33], [5.016, 0.955, 11.924], [6.67, 7.09, 11.816], [6.201, 0.14, 6.411], [4.479, 6.776, 9.078], [1.345, 7.19, 11.942], [0.748, 1.507, 10.31], [4.22, 1.172, 8.73], [3.27, 0.736, 9.977], [7.399, 4.626, 5.474], [4.439, 8.884, 5.536], [8.222, 4.952, 7.921], [5.248, 6.187, 5.439], [5.561, 1.682, 9.495], [1.017, 6.368, 7.915], [5.783, 4.693, 5.857], [9.318, 7.638, 8.544], [0.53, 5.834, 12.374], [0.247, 4.473, 11.526], [3.499, 9.364, 12.03], [3.536, 0.373, 11.532], [10.387, 0.595, 12.496], [8.778, 4.847, 6.374], [5.471, 5.986, 14.127], [7.301, 9.563, 6.913], [8.658, 9.953, 6.135], [0.822, 3.187, 12.331], [2.895, 7.082, 12.498], [10.303, 7.266, 7.299], [7.254, 2.151, 11.474], [10.142, 0.188, 8.23], [4.367, 7.405, 7.604], [8.174, 3.11, 10.53], [7.586, 9.566, 8.516], [0.325, 8.695, 6.645], [10.347, 1.604, 8.997], [0.586, 2.57, 6.37], [9.182, 4.109, 11.288], [6.732, 8.081, 6.511], [9.361, 9.42, 10.636], [4.251, 7.972, 10.134], [9.369, 9.191, 21.135], [5.87, 6.468, 21.334], [2.37, 7.942, 22.72], [0.684, 7.773, 19.586], [4.112, 1.546, 23.144], [0.616, 0.106, 21.614], [5.863, 3.939, 21.137], [0.616, 5.355, 21.621], [4.099, 2.549, 19.381], [5.872, 7.942, 22.724], [5.946, 7.558, 17.49], [0.521, 5.064, 19.484], [7.618, 0.104, 21.621], [4.002, 7.86, 19.003], [7.616, 1.544, 23.149], [2.476, 0.19, 17.451], [0.62, 9.237, 23.087], [2.368, 6.468, 21.332], [4.185, 5.068, 19.525], [9.463, 3.573, 19.02], [2.366, 1.218, 21.328], [9.246, 4.754, 17.385], [9.364, 2.691, 22.725], [2.322, 9.142, 18.976], [4.092, -0.153, 19.485], [2.387, 5.574, 17.919], [5.635, 7.552, 15.425], [3.096, 3.02, 17.09], [2.364, 2.69, 22.721], [7.623, 9.238, 23.097], [8.88, 4.038, 14.566], [7.785, 0.85, 15.567], [4.119, 6.798, 23.144], [3.384, 3.934, 14.123], [7.68, 5.055, 19.46], [7.511, 1.112, 17.663], [10.993, 0.864, 17.264], [5.897, 3.71, 19.038], [0.616, 1.543, 23.145], [4.118, 5.355, 21.619], [9.369, 6.468, 21.333], [4.199, 1.242, 17.909], [2.413, 3.866, 19.012], [9.366, 1.221, 21.332], [8.894, 9.785, 15.328], [9.534, 7.324, 17.664], [4.122, 9.24, 23.095], [0.621, 6.796, 23.148], [9.166, 10.147, 17.459], [9.328, 8.888, 19.073], [5.875, 9.189, 21.139], [5.868, 1.217, 21.335], [7.694, 2.536, 19.171], [9.371, 7.942, 22.722], [7.617, 5.353, 21.622], [0.549, -0.169, 19.262], [4.786, 3.486, 11.485], [4.117, 0.104, 21.618], [7.607, 3.986, 23.098], [2.374, 9.189, 21.134], [10.889, 10.166, 15.609], [5.864, 2.692, 22.723], [7.605, 7.803, 19.248], [0.816, 2.594, 18.722], [5.858, 8.97, 19.01], [9.358, 3.941, 21.14], [7.621, 6.794, 23.149], [2.364, 3.939, 21.138], [7.664, 6.276, 17.799], [0.609, 3.986, 23.094], [4.113, 3.989, 23.095], [7.599, -0.168, 19.441], [9.344, 2.248, 17.226], [6.257, 3.709, 13.685], [2.327, 8.678, 15.109], [5.214, 6.256, 11.644], [5.804, 5.138, 17.654], [5.867, 2.366, 17.443], [2.267, 3.648, 15.562], [0.929, 4.856, 15.733], [7.439, 6.048, 15.758], [1.703, 8.036, 17.376], [3.872, 6.748, 16.192], [4.61, 9.111, 14.891], [9.931, 3.717, 15.93], [0.751, 6.648, 18.165], [0.909, 2.366, 15.674], [5.777, -0.127, 17.562], [4.788, 4.552, 13.088], [6.218, 10.498, 13.824], [7.35, 8.627, 15.43], [4.252, 6.323, 17.888], [7.702, 6.28, 12.75], [7.356, 5.146, 14.205]]}, "run_times": ["melt and quench of 2 cells with the learned potential PET-MAD, 64 runs (166 atoms): 2,059 to 6,243 s each on 4 vCPUs (AMD EPYC, Intel Xeon).", "r²SCAN relaxation, 128 runs (166 atoms): 95 to 902 s each on 16 vCPUs (AMD EPYC, Intel Xeon).", "HSE06 single point, 4 runs (166 atoms): 474 to 616 s each on 16 vCPUs (AMD EPYC)."]}